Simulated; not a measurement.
{"material": "amorphous La₇₄Al₂₀Zr₆ oxide", "nominal_atomic_percent": {"Al": 7.91, "La": 29.25, "O": 60.47, "Zr": 2.37}, "how_its_cells_were_made": "The learned potential PET-MAD-S 1.6 cooled 6 melts of about 101 atoms (starting temperature 3700 to 4200 K) at 81 to 92 K/ps, with its pressure corrected to DFT's, to 45% of their starting temperature, and then to 300 K in a few ps. VASP, in r²SCAN+rVV10 without spin, then relaxed each glass's atoms and volume at 0 K. Springs kept the hot anions from pairing. So fast a quench leaves more disorder than a real glass has, and the composition may really crystallise or unmix.", "cell": "Number 6 of 6. One cell's values scatter about the glass's.", "atoms_in_the_cell": {"Al": 8, "La": 30, "O": 61, "Zr": 2}, "structure": {"method": "A learned potential's quench, last relaxed in r²SCAN+rVV10 by our DFT code.", "cubic_cell_side_angstrom": 11.63, "positions_angstrom": {"Al": [[7.78, 5.48, 10.8], [8.2, 1.31, 3.14], [11.1, 2.16, 1.39], [8.55, 7.81, 0.71], [11.45, 7.31, 1.57], [6.06, 10.16, 7.47], [8.38, 4.01, 8.54], [2.97, 9.52, 8.3]], "La": [[4.39, 2.07, 2.1], [6.25, 10.48, 2.24], [4.72, 7.74, 10.9], [2.46, 10.36, 1.85], [7.16, 4.42, 4.8], [8.53, 10.9, 5.56], [10.03, 10.73, 1.17], [3.77, 10.66, 5.24], [1.03, 8.32, 4.53], [9.76, 1.2, 9.47], [6.33, 6.89, 7.62], [1.27, 0.94, 10.66], [8.26, 9.75, 9.53], [0.21, 10.83, 6.98], [2.15, 2.31, 7.55], [2.26, 6.49, 7.84], [8.4, 7.93, 3.98], [0.21, 8.58, 10.29], [4.82, 7.27, 3.84], [1.0, 1.2, 4.1], [9.88, 2.49, 6.2], [6.33, 1.73, 7.37], [2.31, 5.19, 1.94], [4.32, 3.78, 10.17], [10.09, 7.29, 7.17], [0.58, 4.8, 4.79], [9.59, 4.7, 2.24], [4.64, 0.03, 10.39], [7.58, 2.33, 0.18], [11.44, 4.62, 10.3]], "O": [[9.45, 1.96, 2.02], [8.77, 0.59, 7.47], [10.69, 0.39, 5.36], [0.32, 0.66, 1.71], [4.55, 9.27, 7.53], [3.26, 8.91, 3.64], [9.55, 8.42, 11.05], [4.01, 0.0, 3.15], [7.99, 5.66, 9.06], [1.97, 9.09, 6.88], [1.86, 3.43, 9.81], [4.34, 1.96, 8.7], [0.56, 6.34, 0.3], [0.19, 6.56, 8.95], [4.41, 6.0, 9.09], [11.3, 10.92, 10.74], [9.7, 7.09, 1.85], [9.2, 4.66, 11.42], [0.3, 8.98, 1.37], [5.98, 11.31, 6.14], [4.64, 9.84, 0.46], [8.57, 11.21, 3.23], [8.09, 6.62, 5.93], [4.46, 6.71, 1.47], [8.04, 1.9, 4.76], [0.33, 6.56, 3.06], [0.44, 6.64, 6.16], [6.67, 1.18, 2.24], [8.04, 9.18, 1.6], [10.99, 2.33, 11.27], [8.5, 0.03, 11.21], [0.19, 1.09, 8.34], [2.98, 0.65, 0.53], [7.41, 3.85, 2.12], [6.39, 9.11, 4.12], [2.75, 6.01, 4.14], [7.5, 9.17, 7.23], [5.37, 1.87, 11.49], [7.26, 6.72, 0.31], [10.48, 9.28, 8.39], [3.97, 4.1, 0.85], [6.51, 8.26, 9.66], [2.62, 3.23, 3.69], [7.04, 6.31, 3.08], [1.32, 10.57, 4.04], [2.65, 8.31, 9.55], [2.51, 4.48, 6.6], [9.78, 4.42, 4.55], [0.13, 3.62, 2.12], [5.14, 2.95, 5.69], [5.12, 5.89, 5.79], [7.69, 2.65, 9.43], [2.6, 11.04, 9.1], [2.23, 0.51, 6.09], [6.33, 11.17, 8.87], [10.25, 8.87, 5.37], [7.71, 3.74, 6.96], [0.48, 2.77, 5.79], [5.05, 4.52, 3.3], [10.1, 3.64, 8.49], [6.36, 4.52, 11.24]], "Zr": [[5.95, 5.23, 1.57], [3.86, 4.3, 5.05]]}}, "density": {"method": "The volume that VASP's r²SCAN+rVV10 gave after the learned potential's quench.", "known_error": "It was 4% from the measured density (root mean square) in 45 oxide glasses and dense films.", "g_per_cm3": 5.85}, "thermal_conductivity": {"method": "Calculated by the harmonic theory of Allen and Feldman, in r²SCAN+rVV10 without spin, by our plane-wave PAW DFT code. That relaxed the cell's atoms again at its volume, to 0.003 eV/Å, and found its force constants by perturbation theory, at 500 eV and Γ. They were interpolated to 4×4×4 wavevectors, with the long-ranged forces of the Born charges. A mode's diffusivity sums its couplings to the others by the heat flux, and we gave that sum's delta function a Gaussian's standard deviation of 0.87 meV, which is four spacings of the lower half of the modes. The modes have Bose–Einstein statistics, and the structure is frozen at every temperature. Anharmonicity, the long free paths of sound waves, any electrons' heat and a film's interfaces are left out.", "known_error": "It usually reads low, and it failed its check on films. For about 55 bulk oxide glasses at room temperature, it gave a median 0.8 of the measured value, and 0.65 to 1.1 for eight in ten. About a quarter of those were measured as diffusivities, which we multiplied by our own heat capacities. For 19 oxide and nitride films the median was 0.8 too, but that range was 0.5 to 1.6, and it predicted the changes between one laboratory's films no better than assuming none. In–Zn and In–Ga–Zn oxides read 0.45 to 0.75, and no oxide of Hf or Zr could be checked. Other temperatures are nearly unchecked, and the cold values can be much lower still, as Si₃N₄'s was at 100 K.", "at_300_k_w_per_m_k": 0.758, "along_x_y_and_z_at_300_k_w_per_m_k": [0.751, 0.765, 0.759], "by_temperature_w_per_m_k": {"100 K": 0.424, "150 K": 0.567, "200 K": 0.659, "250 K": 0.718, "300 K": 0.758, "400 K": 0.805, "500 K": 0.829, "600 K": 0.844}}, "dielectric_response": {"method": "Perturbation theory in r²SCAN+rVV10 by our DFT code, on a shifted 2×2×2 mesh, with the ions' part from the harmonic modes at Γ. One soft mode can dominate that part in a cell.", "known_error": "These weren't themselves checked against measurements. In 356 oxide cells both constants were a median 2% above those of a method in VASP, whose static constant erred by about 25% against measured oxides. That one was 1.6 to 1.8 times too high for five of nine films with much La or Zr, and only 0.4 to 0.6 of the four highest measured constants, those of Nb₂O₅, SrTa₂O₆, LaLuO₃ and a bismuth borate.", "electronic_dielectric_constant": 4.1, "static_dielectric_constant": 23.7, "mean_born_charges_e": {"Al": 2.6, "La": 4.07, "O": -2.5, "Zr": 4.92}}, "run_times": ["r²SCAN+rVV10 relaxation, perturbation theory with a field and Allen–Feldman sums in our DFT code (101 atoms): 629 s on 16 vCPUs (AMD EPYC)."]}